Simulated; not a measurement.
{"material": "amorphous Sc₀.₆Sn₀.₄O₁.₇ on GaAs", "family": "amorphous insulators on silicon, germanium and other cubic channels", "design": {"channel": "GaAs", "host": "Sc", "guest": "Sn", "share": 0.4, "nitrogen": 0}, "what": "one periodic stack of amorphous Sc₀.₆Sn₀.₄O₁.₇ and GaAs(001), with two interfaces", "formula": "Ga48Sc30Sn20As40O97", "method": "A stack is periodic, with two abrupt interfaces on GaAs(001), and has no native oxide, interlayer, hydrogen or fixed charge. Both of the channel's faces end in Ga. The insulator has just enough extra anions to take the electrons of the faces' cut bonds. The insulator was melted and quenched between the faces by the learned potential PET-MAD, with every mass set to 25 u, under restraints that keep the channel whole, its back bonds free of anions, the anions apart and the film unpolarised. Then r²SCAN relaxed it for up to about eight steps at one k-point, with the channel's inner planes held, and lined up the two sides by the potentials at their atoms. The insulator's edges are medians over 6 cells of the glass alone, which PET-MAD quenched and r²SCAN relaxed. They are from PBE0 with 1/ε∞ of exact exchange, in one snapshot of PET-MAD's zero-point and 300 K vibrations. The channel's edges are HSE06's at r²SCAN's lattice, with the valence edge raised as spin–orbit coupling raises r²SCAN's. The code is our DFT code, but for the channel's lattice and spin–orbit shift and the glass's ε∞, which are VASP's.", "check_against_measurements": {"summary": "This method failed its check, against internal photoemission from one group on 12 channels and photoemission from seven groups on silicon. Between channels, a change in the insulator's conduction edge over the channel's valence edge was 0.68 eV off (root mean square), where 0.5 was allowed and predicting no change gives 0.70. A change of insulator was 0.69 eV off for electrons, against 0.64, and 0.87 for holes, against 0.92. Without silica, both were about twice as far off as predicting no change. Against internal photoemission, the conduction edges of insulators other than silica lay 0.5 eV too low on silicon, on average, and 0.5 eV too high on germanium. Barriers for holes were 0.7 eV too high on average, and Al₂O₃'s and HfO₂'s on silicon 0.9 to 2.3 eV too high. Nine of the alloy channels weren't compared, SiGe among them. The channel's gap, which the barrier for electrons subtracts, is unchecked, as are the density, the permittivity and the bonds.", "properties": {}}, "caveats": ["The potential feels no long-range field, and it sets where the ions near the interface end up, and so the interface's dipole. Melting eight pairs again in r²SCAN moved their mean barriers by up to 0.7 eV, and the standard errors leave that out.", "A stack has a gap if r²SCAN gives it over 0.3 eV at its one k-point. The others are averaged in, and the mean is unsound if they are the majority.", "By our own rule, a cell is partly crystallised if its cations' strongest Bragg peak is over half a perfect crystal's. Glassy ones have 0.15 to 0.4 of it, and some lie between.", "The hybrid's gaps of these glasses can miss those of real films by about 2 eV either way. Silica's is 9.9 eV against a measured 8.9 (Afanas'ev and Stesmans, 2000)."], "this_stack": {"electron_barrier_ev": null, "hole_barrier_ev": null, "r2scan_gap_at_one_k_point_ev": 0.292}, "mean_of_all_stacks": {"electron_barrier_ev": null, "hole_barrier_ev": null, "percent_with_a_gap": 30.0}, "partly_crystallised": false, "strongest_bragg_peak_of_the_cations": 0.202, "mean_atom_of_the_channel_faces": {"bonds_to_insulator_anions": 2.062, "bonds_to_insulator_cations": 0.188, "bonds_along_the_face": 0.0, "share_with_under_four_bonds": 0.0}, "largest_force_left_ev_angstrom": 0.259, "quench_ps": 13.8, "structure_from_learned_potential": {"lattice_angstrom": [[11.336, 0.0, 0.0], [0.0, 11.336, 0.0], [0.0, 0.0, 31.77]], "sites_fractional": [["Ga", 0.0111, 0.0239, 0.4495], ["Ga", 0.2367, 0.2332, 0.4599], ["Ga", 0.9912, 0.4867, 0.4313], ["Ga", 0.2932, 0.781, 0.4427], ["Ga", 0.5037, 0.994, 0.4424], ["Ga", 0.7767, 0.2652, 0.4512], ["Ga", 0.5426, 0.5515, 0.4485], ["Ga", 0.7931, 0.7376, 0.4597], ["As", 0.1419, 0.3655, 0.4013], ["As", 0.3698, 0.1306, 0.4048], ["As", 0.127, 0.8816, 0.4045], ["As", 0.3907, 0.6342, 0.3994], ["As", 0.625, 0.377, 0.4083], ["As", 0.8726, 0.1257, 0.4013], ["As", 0.6352, 0.8651, 0.4017], ["As", 0.8755, 0.6355, 0.3969], ["Ga", 0.0035, 0.2495, 0.3579], ["Ga", 0.2512, 0.0063, 0.3588], ["Ga", 0.0052, 0.7576, 0.357], ["Ga", 0.256, 0.5026, 0.3583], ["Ga", 0.4979, 0.2543, 0.3612], ["Ga", 0.7458, 0.9975, 0.3583], ["Ga", 0.5099, 0.7601, 0.355], ["Ga", 0.747, 0.499, 0.359], ["As", 0.125, 0.125, 0.3122], ["As", 0.375, 0.375, 0.3122], ["As", 0.125, 0.625, 0.3122], ["As", 0.375, 0.875, 0.3122], ["As", 0.625, 0.125, 0.3122], ["As", 0.875, 0.375, 0.3122], ["As", 0.625, 0.625, 0.3122], ["As", 0.875, 0.875, 0.3122], ["Ga", 0.0, 0.0, 0.2676], ["Ga", 0.25, 0.25, 0.2676], ["Ga", 0.0, 0.5, 0.2676], ["Ga", 0.25, 0.75, 0.2676], ["Ga", 0.5, 0.0, 0.2676], ["Ga", 0.75, 0.25, 0.2676], ["Ga", 0.5, 0.5, 0.2676], ["Ga", 0.75, 0.75, 0.2676], ["As", 0.125, 0.375, 0.223], ["As", 0.375, 0.125, 0.223], ["As", 0.125, 0.875, 0.223], ["As", 0.375, 0.625, 0.223], ["As", 0.625, 0.375, 0.223], ["As", 0.875, 0.125, 0.223], ["As", 0.625, 0.875, 0.223], ["As", 0.875, 0.625, 0.223], ["Ga", 0.0, 0.25, 0.1784], ["Ga", 0.25, 0.0, 0.1784], ["Ga", 0.0, 0.75, 0.1784], ["Ga", 0.25, 0.5, 0.1784], ["Ga", 0.5, 0.25, 0.1784], ["Ga", 0.75, 0.0, 0.1784], ["Ga", 0.5, 0.75, 0.1784], ["Ga", 0.75, 0.5, 0.1784], ["As", 0.125, 0.125, 0.1338], ["As", 0.375, 0.375, 0.1338], ["As", 0.125, 0.625, 0.1338], ["As", 0.375, 0.875, 0.1338], ["As", 0.625, 0.125, 0.1338], ["As", 0.875, 0.375, 0.1338], ["As", 0.625, 0.625, 0.1338], ["As", 0.875, 0.875, 0.1338], ["Ga", 0.0037, 0.9965, 0.0883], ["Ga", 0.2535, 0.2492, 0.0885], ["Ga", 0.0067, 0.4992, 0.0898], ["Ga", 0.2502, 0.7525, 0.087], ["Ga", 0.5018, 0.9975, 0.0853], ["Ga", 0.7473, 0.2487, 0.0879], ["Ga", 0.5085, 0.4979, 0.0875], ["Ga", 0.7456, 0.7487, 0.0883], ["As", 0.1288, 0.3742, 0.044], ["As", 0.3787, 0.1349, 0.039], ["As", 0.1338, 0.8883, 0.039], ["As", 0.3821, 0.6261, 0.0461], ["As", 0.6347, 0.3743, 0.0391], ["As", 0.8707, 0.117, 0.0462], ["As", 0.6263, 0.868, 0.0403], ["As", 0.8818, 0.6244, 0.0458], ["Ga", 0.996, 0.2422, 0.004], ["Ga", 0.2173, 0.0675, 0.9919], ["Ga", 0.9788, 0.7755, 0.0027], ["Ga", 0.2847, 0.4779, 0.0036], ["Ga", 0.4916, 0.2705, 0.9899], ["Ga", 0.7704, 0.9796, 0.9966], ["Ga", 0.5001, 0.7394, 0.9937], ["Ga", 0.8097, 0.4621, 0.001], ["O", 0.942, 0.7054, 0.7305], ["O", 0.4569, 0.5292, 0.7151], ["O", 0.9365, 0.7376, 0.4907], ["O", 0.0313, 0.3044, 0.8867], ["O", 0.3828, 0.9035, 0.4657], ["O", 0.7457, 0.6568, 0.8848], ["O", 0.6001, 0.6213, 0.9767], ["O", 0.9871, 0.0455, 0.8835], ["O", 0.6815, 0.1765, 0.6291], ["O", 0.7507, 0.0732, 0.6992], ["O", 0.6692, 0.0092, 0.8555], ["Sn", 0.9889, 0.1663, 0.5302], ["Sn", 0.2784, 0.7957, 0.7623], ["O", 0.1467, 0.861, 0.7965], ["O", 0.9842, 0.5529, 0.5663], ["Sn", 0.9234, 0.4111, 0.6695], ["O", 0.9295, 0.2692, 0.7054], ["Sc", 0.1514, 0.4686, 0.5914], ["O", 0.8904, 0.3338, 0.9745], ["Sn", 0.387, 0.2364, 0.5609], ["O", 0.8195, 0.5267, 0.9473], ["O", 0.668, 0.3223, 0.7265], ["O", 0.8759, 0.3927, 0.4566], ["Sn", 0.5832, 0.4603, 0.7508], ["O", 0.0328, 0.3331, 0.5382], ["Sc", 0.4378, 0.6673, 0.8446], ["O", 0.2784, 0.342, 0.8699], ["Sc", 0.3143, 0.2584, 0.663], ["Sn", 0.2488, 0.9465, 0.5182], ["O", 0.3582, 0.6508, 0.7887], ["O", 0.2279, 0.9459, 0.6318], ["O", 0.7545, 0.9586, 0.5697], ["Sc", 0.1098, 0.2893, 0.7343], ["Sc", 0.7206, 0.2827, 0.5807], ["O", 0.9646, 0.7808, 0.8733], ["O", 0.3075, 0.8248, 0.5714], ["O", 0.393, 0.1497, 0.6189], ["O", 0.8124, 0.4247, 0.7859], ["O", 0.0185, 0.7175, 0.9503], ["O", 0.6799, 0.6408, 0.6336], ["Sn", 0.307, 0.5006, 0.7505], ["Sc", 0.6228, 0.1849, 0.687], ["O", 0.9229, 0.9487, 0.8064], ["O", 0.9793, 0.0382, 0.6448], ["O", 0.4207, 0.9074, 0.7725], ["O", 0.0493, 0.802, 0.5632], ["O", 0.7808, 0.857, 0.6474], ["Sn", 0.4995, 0.9595, 0.8292], ["O", 0.5771, 0.7949, 0.8213], ["Sn", 0.3884, 0.9763, 0.6056], ["O", 0.9366, 0.0092, 0.5029], ["Sc", 0.8048, 0.0354, 0.6326], ["O", 0.5276, 0.9064, 0.6288], ["O", 0.1623, 0.6173, 0.6325], ["O", 0.3794, 0.3766, 0.9717], ["Sc", 0.7492, 0.511, 0.8377], ["Sc", 0.9206, 0.4454, 0.5179], ["O", 0.4473, 0.1666, 0.7004], ["O", 0.2569, 0.9342, 0.7195], ["Sn", 0.5471, 0.5073, 0.6385], ["Sc", 0.0919, 0.0573, 0.7913], ["O", 0.1905, 0.3947, 0.7894], ["O", 0.0478, 0.5297, 0.4821], ["Sc", 0.0977, 0.4562, 0.8492], ["O", 0.2723, 0.0701, 0.9371], ["Sc", 0.8357, 0.9877, 0.7444], ["Sn", 0.31, 0.2571, 0.8134], ["O", 0.0504, 0.363, 0.6311], ["O", 0.2872, 0.6001, 0.8724], ["Sn", 0.9178, 0.6287, 0.9039], ["Sc", 0.8654, 0.3457, 0.9072], ["Sc", 0.0523, 0.1817, 0.6185], ["O", 0.6981, 0.4138, 0.8881], ["O", 0.7891, 0.4084, 0.6281], ["O", 0.8983, 0.8978, 0.9735], ["O", 0.5565, 0.2779, 0.5598], ["O", 0.908, 0.4796, 0.8639], ["Sc", 0.6534, 0.8171, 0.5987], ["Sc", 0.8368, 0.2664, 0.7597], ["Sn", 0.6482, 0.5557, 0.9229], ["Sc", 0.9948, 0.7737, 0.8109], ["O", 0.6969, 0.602, 0.7293], ["O", 0.0527, 0.5989, 0.808], ["Sc", 0.0733, 0.647, 0.6902], ["Sn", 0.8282, 0.5719, 0.5987], ["O", 0.0905, 0.1533, 0.9694], ["Sn", 0.6785, 0.7193, 0.7789], ["Sc", 0.7915, 0.7252, 0.6878], ["O", 0.241, 0.7375, 0.4941], ["Sc", 0.1297, 0.1672, 0.8968], ["O", 0.754, 0.4682, 0.5506], ["O", 0.7784, 0.1191, 0.787], ["O", 0.4391, 0.1202, 0.8031], ["O", 0.5961, 0.5639, 0.804], ["Sc", 0.3792, 0.6622, 0.543], ["Sn", 0.1143, 0.9832, 0.6828], ["Sc", 0.0084, 0.8956, 0.9179], ["Sn", 0.6266, 0.1131, 0.9084], ["O", 0.0792, 0.5559, 0.9005], ["Sn", 0.3481, 0.9253, 0.9142], ["O", 0.3191, 0.279, 0.5046], ["O", 0.5468, 0.7567, 0.5506], ["O", 0.9098, 0.5947, 0.6563], ["O", 0.8021, 0.2112, 0.5065], ["Sc", 0.1935, 0.6767, 0.9187], ["O", 0.1217, 0.1138, 0.5671], ["O", 0.2232, 0.5837, 0.5527], ["O", 0.4721, 0.5655, 0.4992], ["O", 0.2855, 0.3411, 0.6013], ["O", 0.0134, 0.0065, 0.7336], ["O", 0.6754, 0.0095, 0.9533], ["O", 0.0942, 0.1546, 0.4713], ["O", 0.1983, 0.1285, 0.8407], ["O", 0.2635, 0.5594, 0.9551], ["Sn", 0.8381, 0.065, 0.8443], ["Sc", 0.7259, 0.0325, 0.5104], ["Sn", 0.1618, 0.785, 0.6106], ["O", 0.7535, 0.8736, 0.4878], ["O", 0.2305, 0.1636, 0.7608], ["O", 0.0224, 0.4755, 0.7187], ["O", 0.8283, 0.6689, 0.8061], ["O", 0.4968, 0.5539, 0.8918], ["O", 0.6805, 0.6221, 0.4713], ["O", 0.3856, 0.8409, 0.8598], ["O", 0.0722, 0.8132, 0.6657], ["O", 0.7352, 0.8409, 0.7389], ["Sc", 0.8856, 0.8431, 0.5382], ["O", 0.1666, 0.1641, 0.675], ["Sc", 0.3522, 0.4623, 0.9091], ["O", 0.1805, 0.8603, 0.9149], ["O", 0.7836, 0.1896, 0.8867], ["Sc", 0.9287, 0.5576, 0.7666], ["O", 0.3816, 0.0487, 0.5466], ["O", 0.5608, 0.2471, 0.9393], ["Sc", 0.0905, 0.6631, 0.5188], ["O", 0.5994, 0.0832, 0.4742], ["O", 0.8849, 0.1774, 0.5853], ["O", 0.22, 0.6538, 0.7268], ["O", 0.4248, 0.3823, 0.782], ["Sc", 0.6229, 0.607, 0.535], ["O", 0.2528, 0.3788, 0.7064], ["O", 0.4706, 0.038, 0.8886], ["O", 0.7797, 0.7102, 0.5622], ["O", 0.0036, 0.215, 0.7827], ["O", 0.4854, 0.5586, 0.5824], ["Sc", 0.3718, 0.0649, 0.7435], ["O", 0.4032, 0.8055, 0.9544]]}, "structure_after_r2scan": {"lattice_angstrom": [[11.336, 0.0, 0.0], [0.0, 11.336, 0.0], [0.0, 0.0, 31.77]], "sites_fractional": [["Ga", 0.9986, 0.0134, 0.4445], ["Ga", 0.2313, 0.2216, 0.4604], ["Ga", 0.9862, 0.4786, 0.4351], ["Ga", 0.2671, 0.79, 0.4453], ["Ga", 0.4842, 0.9964, 0.4498], ["Ga", 0.7678, 0.2597, 0.4553], ["Ga", 0.5289, 0.542, 0.4524], ["Ga", 0.7901, 0.7138, 0.4632], ["As", 0.1385, 0.3598, 0.4028], ["As", 0.3664, 0.1285, 0.4037], ["As", 0.1182, 0.8799, 0.4011], ["As", 0.3776, 0.6352, 0.4061], ["As", 0.6185, 0.374, 0.4105], ["As", 0.8632, 0.1271, 0.4019], ["As", 0.6134, 0.876, 0.4023], ["As", 0.8712, 0.6284, 0.398], ["Ga", 0.0003, 0.2475, 0.3581], ["Ga", 0.2494, 0.0028, 0.3574], ["Ga", 0.9997, 0.75, 0.3561], ["Ga", 0.253, 0.5004, 0.3596], ["Ga", 0.4995, 0.2524, 0.3606], ["Ga", 0.7432, 0.9946, 0.3583], ["Ga", 0.5004, 0.7506, 0.3572], ["Ga", 0.7418, 0.4926, 0.3596], ["As", 0.125, 0.125, 0.3122], ["As", 0.375, 0.375, 0.3122], ["As", 0.125, 0.625, 0.3122], ["As", 0.375, 0.875, 0.3122], ["As", 0.625, 0.125, 0.3122], ["As", 0.875, 0.375, 0.3122], ["As", 0.625, 0.625, 0.3122], ["As", 0.875, 0.875, 0.3122], ["Ga", 0.0, 0.0, 0.2676], ["Ga", 0.25, 0.25, 0.2676], ["Ga", 0.0, 0.5, 0.2676], ["Ga", 0.25, 0.75, 0.2676], ["Ga", 0.5, 0.0, 0.2676], ["Ga", 0.75, 0.25, 0.2676], ["Ga", 0.5, 0.5, 0.2676], ["Ga", 0.75, 0.75, 0.2676], ["As", 0.125, 0.375, 0.223], ["As", 0.375, 0.125, 0.223], ["As", 0.125, 0.875, 0.223], ["As", 0.375, 0.625, 0.223], ["As", 0.625, 0.375, 0.223], ["As", 0.875, 0.125, 0.223], ["As", 0.625, 0.875, 0.223], ["As", 0.875, 0.625, 0.223], ["Ga", 0.0, 0.25, 0.1784], ["Ga", 0.25, 0.0, 0.1784], ["Ga", 0.0, 0.75, 0.1784], ["Ga", 0.25, 0.5, 0.1784], ["Ga", 0.5, 0.25, 0.1784], ["Ga", 0.75, 0.0, 0.1784], ["Ga", 0.5, 0.75, 0.1784], ["Ga", 0.75, 0.5, 0.1784], ["As", 0.125, 0.125, 0.1338], ["As", 0.375, 0.375, 0.1338], ["As", 0.125, 0.625, 0.1338], ["As", 0.375, 0.875, 0.1338], ["As", 0.625, 0.125, 0.1338], ["As", 0.875, 0.375, 0.1338], ["As", 0.625, 0.625, 0.1338], ["As", 0.875, 0.875, 0.1338], ["Ga", 0.003, 0.9956, 0.0877], ["Ga", 0.2533, 0.2488, 0.0884], ["Ga", 0.0071, 0.4993, 0.09], ["Ga", 0.2495, 0.7525, 0.0876], ["Ga", 0.5034, 0.9967, 0.0857], ["Ga", 0.7488, 0.2461, 0.0875], ["Ga", 0.5091, 0.4964, 0.0878], ["Ga", 0.749, 0.7466, 0.0886], ["As", 0.1293, 0.3764, 0.0442], ["As", 0.377, 0.13, 0.0404], ["As", 0.1324, 0.884, 0.0389], ["As", 0.3804, 0.6247, 0.0477], ["As", 0.6345, 0.3722, 0.0394], ["As", 0.8714, 0.1151, 0.0443], ["As", 0.6315, 0.8682, 0.0412], ["As", 0.8841, 0.6231, 0.0456], ["Ga", 0.999, 0.2445, 0.0039], ["Ga", 0.2135, 0.0587, 0.9945], ["Ga", 0.983, 0.7691, 0.9997], ["Ga", 0.2856, 0.4792, 0.0035], ["Ga", 0.4896, 0.2641, 0.9924], ["Ga", 0.7776, 0.9714, 0.9944], ["Ga", 0.5009, 0.7395, 0.9982], ["Ga", 0.8127, 0.4557, 0.0022], ["O", 0.9332, 0.688, 0.733], ["O", 0.4667, 0.5044, 0.7187], ["O", 0.9263, 0.7082, 0.4963], ["O", 0.0341, 0.2845, 0.8881], ["O", 0.3517, 0.9151, 0.4726], ["O", 0.7384, 0.6378, 0.8853], ["O", 0.5879, 0.615, 0.9793], ["O", 0.9818, 0.0085, 0.8651], ["O", 0.6898, 0.1532, 0.6253], ["O", 0.7471, 0.0512, 0.6965], ["O", 0.6517, 0.9884, 0.8555], ["Sn", 0.9929, 0.1328, 0.5281], ["Sn", 0.2649, 0.7757, 0.7652], ["O", 0.1307, 0.8398, 0.7982], ["O", 0.9869, 0.5261, 0.5693], ["Sn", 0.9196, 0.3861, 0.6706], ["O", 0.9293, 0.2463, 0.707], ["Sc", 0.1517, 0.4559, 0.5949], ["O", 0.889, 0.3299, 0.973], ["Sn", 0.3873, 0.2196, 0.5635], ["O", 0.8152, 0.5399, 0.9526], ["O", 0.6651, 0.2926, 0.7231], ["O", 0.8743, 0.3809, 0.4607], ["Sn", 0.5952, 0.4318, 0.754], ["O", 0.0447, 0.2949, 0.5403], ["Sc", 0.44, 0.6486, 0.8449], ["O", 0.2935, 0.3104, 0.8771], ["Sc", 0.3164, 0.2398, 0.6682], ["Sn", 0.2487, 0.927, 0.5281], ["O", 0.3527, 0.6335, 0.7899], ["O", 0.2243, 0.935, 0.6353], ["O", 0.7531, 0.9375, 0.5703], ["Sc", 0.1058, 0.2714, 0.7381], ["Sc", 0.7183, 0.2629, 0.5772], ["O", 0.9633, 0.7545, 0.8709], ["O", 0.2999, 0.807, 0.5753], ["O", 0.4076, 0.1373, 0.6225], ["O", 0.7731, 0.3955, 0.787], ["O", 0.0151, 0.7052, 0.9476], ["O", 0.6785, 0.6187, 0.6374], ["Sn", 0.3135, 0.4815, 0.7535], ["Sc", 0.6173, 0.1591, 0.683], ["O", 0.8661, 0.8901, 0.8026], ["O", 0.9875, 0.028, 0.6472], ["O", 0.4009, 0.8897, 0.7782], ["O", 0.0379, 0.7824, 0.5691], ["O", 0.7852, 0.8375, 0.6479], ["Sn", 0.4882, 0.9396, 0.8321], ["O", 0.57, 0.7784, 0.8208], ["Sn", 0.388, 0.9635, 0.613], ["O", 0.9255, 0.9885, 0.499], ["Sc", 0.8115, 0.0164, 0.6323], ["O", 0.5266, 0.888, 0.6332], ["O", 0.162, 0.6033, 0.6351], ["O", 0.3815, 0.374, 0.9734], ["Sc", 0.7299, 0.4891, 0.8427], ["Sc", 0.9309, 0.4134, 0.5212], ["O", 0.4408, 0.1444, 0.703], ["O", 0.2521, 0.9137, 0.7217], ["Sn", 0.5529, 0.4806, 0.6454], ["Sc", 0.0826, 0.0513, 0.8015], ["O", 0.1955, 0.3752, 0.7935], ["O", 0.051, 0.5084, 0.4864], ["Sc", 0.0744, 0.4344, 0.8458], ["O", 0.2689, 0.0559, 0.9398], ["Sc", 0.8255, 0.9561, 0.7426], ["Sn", 0.3144, 0.2402, 0.816], ["O", 0.0483, 0.3391, 0.6324], ["O", 0.2879, 0.5788, 0.8716], ["Sn", 0.9105, 0.61, 0.9036], ["Sc", 0.8637, 0.3135, 0.906], ["Sc", 0.0663, 0.1641, 0.6184], ["O", 0.6954, 0.3962, 0.8971], ["O", 0.7889, 0.3847, 0.628], ["O", 0.9102, 0.8968, 0.9713], ["O", 0.5528, 0.27, 0.561], ["O", 0.8933, 0.4508, 0.8637], ["Sc", 0.6532, 0.7978, 0.6022], ["Sc", 0.8277, 0.2393, 0.7594], ["Sn", 0.6458, 0.5457, 0.9279], ["Sc", 0.9771, 0.7461, 0.8072], ["O", 0.7112, 0.5709, 0.732], ["O", 0.0295, 0.5657, 0.8045], ["Sc", 0.0676, 0.6266, 0.6943], ["Sn", 0.8279, 0.5487, 0.6004], ["O", 0.1013, 0.1616, 0.9707], ["Sn", 0.6731, 0.7012, 0.7799], ["Sc", 0.7859, 0.7014, 0.688], ["O", 0.1888, 0.7798, 0.4972], ["Sc", 0.1717, 0.1872, 0.9021], ["O", 0.7585, 0.4475, 0.5509], ["O", 0.7727, 0.0912, 0.7842], ["O", 0.4357, 0.1022, 0.8049], ["O", 0.5859, 0.5491, 0.8047], ["Sc", 0.3878, 0.6344, 0.5542], ["Sn", 0.1082, 0.9693, 0.6893], ["Sc", 0.0071, 0.8813, 0.9115], ["Sn", 0.6203, 0.0933, 0.9094], ["O", 0.0697, 0.5357, 0.897], ["Sn", 0.3434, 0.9108, 0.9174], ["O", 0.3159, 0.2458, 0.507], ["O", 0.5447, 0.7324, 0.5562], ["O", 0.9096, 0.5715, 0.6571], ["O", 0.7962, 0.1984, 0.5109], ["Sc", 0.1825, 0.6598, 0.9136], ["O", 0.131, 0.0402, 0.5547], ["O", 0.2217, 0.5678, 0.5531], ["O", 0.4669, 0.5495, 0.5054], ["O", 0.2694, 0.3075, 0.6028], ["O", 0.0052, 0.9939, 0.7397], ["O", 0.6868, 0.9818, 0.9486], ["O", 0.0978, 0.1259, 0.4711], ["O", 0.2008, 0.1165, 0.8449], ["O", 0.2587, 0.555, 0.954], ["Sn", 0.8181, 0.0267, 0.8409], ["Sc", 0.7256, 0.0114, 0.5109], ["Sn", 0.1531, 0.7734, 0.6159], ["O", 0.7448, 0.8507, 0.4889], ["O", 0.2217, 0.1443, 0.7649], ["O", 0.0109, 0.4554, 0.7204], ["O", 0.8145, 0.6393, 0.8082], ["O", 0.5005, 0.5407, 0.8929], ["O", 0.6711, 0.6058, 0.4742], ["O", 0.3885, 0.8178, 0.8656], ["O", 0.068, 0.798, 0.6709], ["O", 0.7132, 0.8127, 0.7343], ["Sc", 0.8782, 0.822, 0.5408], ["O", 0.1677, 0.1479, 0.6778], ["Sc", 0.3538, 0.4541, 0.9106], ["O", 0.1781, 0.8445, 0.9131], ["O", 0.7784, 0.161, 0.8845], ["Sc", 0.8972, 0.5323, 0.7646], ["O", 0.3776, 0.0284, 0.5529], ["O", 0.5616, 0.2219, 0.9441], ["Sc", 0.0807, 0.6457, 0.5237], ["O", 0.5845, 0.0677, 0.484], ["O", 0.9077, 0.1428, 0.585], ["O", 0.2157, 0.6321, 0.7288], ["O", 0.4299, 0.3605, 0.7852], ["Sc", 0.6252, 0.5848, 0.5371], ["O", 0.2521, 0.3618, 0.7099], ["O", 0.4599, 0.026, 0.8902], ["O", 0.7759, 0.6882, 0.5659], ["O", 0.9963, 0.209, 0.7867], ["O", 0.4833, 0.5311, 0.5902], ["Sc", 0.3624, 0.0456, 0.7471], ["O", 0.4013, 0.8222, 0.9652]]}, "definitions": "The barrier for holes is the channel's valence edge less the insulator's, and that for electrons is the insulator's conduction edge less the channel's. By our own rule, the glass's valence edge passes over one filled level for every 20 anions, which in oxides usually puts it 0.2 to 0.7 eV under the highest, and with nitrogen can put it further. Its conduction edge passes over up to as many empty levels that are spread over fewer than ten atoms.", "notes_on_the_results": {"why_null": "Most of this design's stacks have no gap, so charge can cross their interfaces and pin the line-up. The mean barriers are left null, as are those of each stack with no gap."}, "run_times": ["r²SCAN and HSE06 on the channel's crystal in our DFT code (8 atoms): 46 s on 16 vCPUs (Intel Xeon).", "melt, quench and vibrations of the glass with PET-MAD, 6 runs (108 atoms): 2,103 to 2,204 s each on 4 vCPUs (AMD EPYC).", "r²SCAN relaxation of the glass in our DFT code, 6 runs (108 atoms): 97 to 537 s each on 16 vCPUs (AMD EPYC).", "levels of the glass in our DFT code, once with HSE06 and twice with dielectric-dependent PBE0, 6 runs (108 atoms): 332 to 601 s each on 16 vCPUs (AMD EPYC, Intel Xeon).", "melt and quench of the insulator on the channel with PET-MAD, 10 runs (235 atoms): 562 to 1,365 s each on 16 vCPUs (AMD EPYC, Intel Xeon).", "r²SCAN relaxation of the stack in our DFT code, 10 runs (235 atoms): 255 to 679 s each on 16 vCPUs (AMD EPYC, Intel Xeon)."]}